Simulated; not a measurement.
{"formula": "Y6NiZn5", "space_group": "Cmmm", "property": "Bader charges", "method": {"name": "r²SCAN, with Bader's analysis of the density", "program": "our DFT code", "known_error": "In our tests on over 100 crystals, our DFT code's and VASP's mean charges of an element differed by 0.01 e in the median, and by about 0.3 e at most, in perchlorates, where our DFT code's match a calculation with all the electrons."}, "notes": ["A Bader charge is not an oxidation state: in a salt it's usually smaller, and in an alloy it also counts how the atoms share the space.", "Our own script averages the atoms' charges, and gives any maximum of the density on a bond between two like atoms of a non-metal or metalloid to those atoms.", "Electrons between the atoms, as in an electride, count as an atom's unless the density has a maximum there."], "structure": {"cell": {"a": 4.996, "b": 14.963, "c": 7.063}, "sites": [["Y", "4k", 0, 0, 0.2416], ["Y", "8n", 0, 0.3376, 0.2456], ["Ni", "2b", 0.5, 0, 0], ["Zn", "2c", 0.5, 0, 0.5], ["Zn", "4i", 0, 0.1722, 0], ["Zn", "4j", 0, 0.169, 0.5]], "relaxed_in": "r²SCAN", "starting_structure": "a calculated one from the Alexandria database"}, "values": {"mean_charges_e": {"Y": 1.49, "Ni": -1.82, "Zn": -1.42}, "mean_basin_volumes_Å3": {"Y": 17.2, "Ni": 27.0, "Zn": 26.7}}, "ground_state": {"method": "r²SCAN", "program": "our DFT code", "energy_above_hull_meV_per_atom": 12, "magnetic_order": "none"}, "run_times": {"this_property": ["Our DFT code, r²SCAN single point with Bader charges (12 atoms, 320 k-points): 51 s on 4 vCPUs (AMD EPYC)."]}}